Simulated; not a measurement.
{"formula": "LiTl3Np2S6", "space_group": "C2/m", "property": "a calculation that gave no result", "of": {"calculation": "the phonons' Boltzmann equation", "settings": {"functional": "r2SCAN", "temperature": 300, "grain": 100}}, "method": {"name": "the phonons' Boltzmann equation, for the crystal as relaxed in r²SCAN+rVV10", "program": "dft"}, "notes": ["The remaining notes are on the crystal's structure and ground state.", "A partly filled 5f shell has several states in r²SCAN, and a calculation can end in one that is up to 0.1 eV per atom above the lowest, with another gap and another ranking of the magnetic orders.", "The ground state's moments on neptunium are the spins alone, without the orbital moments that spin–orbit coupling brings. The real moments on neptunium, and their order, may be quite different, or they may vanish.", "r²SCAN puts the filled 5f levels of neptunium too high and the empty ones too low, which can close a gap, and then makes its magnetic order unreliable.", "r²SCAN+rVV10 can give a metal moments that are too large, or that the real one lacks, and can choose the wrong order."], "caution": "The crystal's structure or ground state is in some doubt; see the notes after the results.", "structure": {"cell": {"a": 6.867, "b": 11.89, "c": 7.762, "beta": 106.77}, "sites": [["Li", "2a", 0, 0, 0], ["Tl", "2d", 0, 0.5, 0.5], ["Tl", "4h", 0, 0.1596, 0.5], ["Np", "4g", 0, 0.3328, 0], ["S", "4i", 0.2802, 0, 0.8073], ["S", "8j", 0.242, 0.1751, 0.2033]], "relaxed_in": "r²SCAN+rVV10", "starting_structure": "a calculated one from the Alexandria database"}, "ground_state": {"method": "r²SCAN+rVV10", "program": "dft", "energy_above_hull_meV_per_atom": 29, "magnetic_order": "ferromagnetic", "kind_of_order_is_decided_in_this_method": false}, "notes_on_the_results": {"notes": ["The conductivity isn't settled, since in 1 of the first 2 pairs of displaced supercells the electrons settled with other magnetic moments than the crystal's at rest. The supercells have other k-points and another smearing than the ground state, which can change a metal's moments too.", "The remaining notes are on the crystal's structure and ground state.", "The magnetic order is undecided, since the states that were compared may fill their orbitals differently.", "An earlier run with moments ended about 26 meV per atom below the ground state that is given, in a state of the electrons that the final runs didn't find again. So the crystal's energy is probably too high by about that, and the differences between its magnetic orders are in doubt.", "The ground state's bands, in r²SCAN+rVV10, touch or overlap only slightly, and that functional can close a real gap."]}, "run_times": {"this_calculation": ["Drawing of randomly displaced supercells: 1 s on 4 vCPUs (Intel Xeon).", "r²SCAN+rVV10 single point, with its SCF unconverged, 2 runs (60 atoms, 12 k-points, spin-polarised): 20 to 22 min each on 16 vCPUs (Intel Xeon).", "r²SCAN+rVV10 single point, 2 runs (60 atoms, 12 k-points, spin-polarised): 19 to 24 min each on 32 vCPUs (AMD EPYC).", "r²SCAN+rVV10 single point, 2 runs (36 atoms, 16 k-points, spin-polarised): 15 to 18 min each on 16 vCPUs (Intel Xeon).", "Together these used 43 vCPU-hours."]}}